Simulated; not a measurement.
{"formula": "Y5Mg4Cu", "space_group": "P4/mmm", "property": "orbital make-up of the electronic states", "method": {"name": "r²SCAN, with Löwdin's projections of the states", "program": "our DFT code", "known_error": "In our tests on 61 crystals, our DFT code and VASP agreed within 0.05 eV on a centre and 1 point on a share nine times in ten, but another choice of orbitals often changes a share by 10 to 60% of itself, and typically moves a centre by 0.1 eV, or by 0.3 for an early metal's d and 0.7 for a metal's p."}, "notes": ["Our DFT code projects the states on free atoms' orbitals, made orthogonal by Löwdin's method, and our own script averages over energy, so counts and shares are approximate.", "A shell's centre is the mean energy of the middle 80% of its filled states, over all its element's atoms, and its marks are the means around their 10% and 90% points. Its count includes its share of the bonds, so a formally empty shell has one too.", "Energies are from the Fermi level, and states are counted down to −12 eV, or −17 for Y 4d. A shell may have gaps between its marks, so its centre is a mean and needn't be a level. Weight in a distant band can pull a mark far out, and the centre too.", "Densities of states are of both spins, and are converged to about 5%, except beside narrow peaks and in dips. Those at the Fermi level are averaged over about 0.1 eV, so beside a steep edge they take in its tail.", "The rest of the states lies in shells that aren't named, such as most elements' outer s, or in no orbital, as between the atoms. Most metals' empty p shells aren't projected on, so their neighbours' counts and shares take in part of that weight.", "The d shell of Y is wide enough to take in part of the neighbours' states, so its weight in the filled states and at the Fermi level can be too high."], "caution": "The crystal's structure or ground state is in some doubt; see the notes after the results.", "structure": {"cell": {"a": 3.667, "c": 19.487}, "sites": [["Y", "1a", 0, 0, 0], ["Y", "2g", 0, 0, 0.2072], ["Y", "2g", 0, 0, 0.4162], ["Mg", "2h", 0.5, 0.5, 0.1038], ["Mg", "2h", 0.5, 0.5, 0.3095], ["Cu", "1d", 0.5, 0.5, 0.5]], "relaxed_in": "r²SCAN", "starting_structure": "a calculated one from the Alexandria database"}, "values": {"filled_shells": {"Y 4d": {"electrons_per_atom": 2.4, "centre_eV": -1.25, "lower_mark_eV": -3.1, "upper_mark_eV": -0.2}, "Cu 3d": {"electrons_per_atom": 9.7, "centre_eV": -3.05, "lower_mark_eV": -3.4, "upper_mark_eV": -2.6}}, "states_at_the_fermi_level_per_eV_per_atom": 0.75, "mean_states_per_eV_per_atom_in_ranges_from_the_fermi_level": {"−1.5 to 0 eV": 0.78, "−0.3 to 0 eV": 0.91, "0 to 0.3 eV": 0.88, "0 to 1.5 eV": 0.82}, "shares_at_the_fermi_level_percent": {"Y 4d": 71, "Cu 3d": 2, "the rest": 27}, "states_at_the_fermi_level_per_eV_per_atom_of_its_element": {"Y 4d": 1.07, "Cu 3d": 0.11}}, "ground_state": {"method": "r²SCAN", "program": "our DFT code", "energy_above_hull_meV_per_atom": 21, "magnetic_order": "ferromagnetic", "kind_of_order_is_decided_in_this_method": false}, "notes_on_the_results": {"notes": ["Within 1.5 eV of the Fermi level the density of states, per eV and atom and averaged over about 0.1 eV, is highest (1.04) at +1.20 eV. Within 1.5 eV of the Fermi level it is lowest (0.41) at the lower end of that range.", "The remaining notes are on the crystal's structure and ground state.", "The magnetic order is undecided, since a rougher run with opposed spins, which are slight within the atomic spheres, ended near or below parallel spins and wasn't followed up. DFT often gives a metal weak moments that the real one lacks, so this one's may not be real."]}, "run_times": {"this_property": ["Our DFT code, r²SCAN single point with density of states (10 atoms, 300 k-points, 1,296-point k-mesh for the density of states, spin-polarised): 59 s on 16 vCPUs (Intel Xeon)."]}}